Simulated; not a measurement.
{"formula": "CsPrW2O8", "space_group": "C2/c", "property": "effective masses", "method": {"name": "r²SCAN without spin–orbit coupling or phonons, as the bare bands' conductivity masses, averaged over each edge's carriers at 300 K", "program": "Our DFT code and BoltzTraP2 26.3.1"}, "notes": ["A carrier's mass is the harmonic mean over directions.", "The distance to the next band is the least at one k-point, among the states within 0.1 eV of the edge.", "Spin–orbit coupling on its heavy atoms can change the masses markedly.", "Real 4f levels, which are left out, can lie within the gap, and then take the place of a band edge.", "Coordinates of k are in the reciprocal axes of the conventional cell.", "The remaining notes are on the crystal's structure and ground state.", "Pr is calculated as trivalent, with its 4f electrons held in the core, so their moment and levels are left out. Its PAW file is pslibrary's, regenerated with an added f projector that was set by agreement with VASP.", "Pr's filled 4f level can really lie above the anions' bands, and narrow the gap greatly.", "The gap in r²SCAN is usually too narrow, unless a real 4f level lies inside it.", "The ground state's values with spin–orbit coupling are our DFT code's without it, plus the changes that VASP finds in r²SCAN, since our DFT code can't add it with our PAW files that hold 4f electrons in the core."], "caution": "Some of these results are doubtful; see the notes after them.", "structure": {"cell": {"a": 10.906, "b": 10.855, "c": 7.741, "beta": 130.33}, "sites": [["Cs", "4e", 0, 0.1956, 0.25], ["Pr", "4e", 0, 0.7732, 0.25], ["W", "8f", 0.1895, 0.4974, 0.728], ["O", "8f", 0.0248, 0.3961, 0.975], ["O", "8f", 0.1374, 0.0733, 0.7006], ["O", "8f", 0.1835, 0.4344, 0.4302], ["O", "8f", 0.2343, 0.1554, 0.1409]], "relaxed_in": "r²SCAN", "starting_structure": "a calculated one from the Alexandria database"}, "values": {"electron_mass_mₑ": 3.9, "electron_masses_by_direction_mₑ": {"at 6° from the normal to the bc plane": 2.7, "at 6° from c": 3.1, "along b": 12}, "electron_density_of_states_mass_mₑ": 5.7, "effective_density_of_conduction_states_at_300_K_per_cm3": 3.4e+20, "conduction_bottom_at": "near k = (0, 0.49, 0)", "distance_to_the_next_conduction_band_eV": 0.06, "hole_mass_mₑ": 3.6, "hole_masses_by_direction_mₑ": {"at 17° from c": 1.8, "at 17° from the normal to the bc plane": 5.6, "along b": 10}, "hole_density_of_states_mass_mₑ": 4.4, "effective_density_of_valence_states_at_300_K_per_cm3": 2.3e+20, "valence_top_at": "Γ", "distance_to_the_next_valence_band_eV": 0.02}, "ground_state": {"method": "r²SCAN", "program": "our DFT code", "energy_above_hull_meV_per_atom": 0, "magnetic_order_without_4f_moments": "none"}, "notes_on_the_results": {"notes": ["The remaining notes are on the crystal's structure and ground state.", "Learned potentials relaxed some other structures of this formula and put them higher, and DFT didn't calculate them, so one may still be lower."], "on_the_method": {"known_error": "We have no test on bands as narrow as its electrons' and holes', whose masses depend strongly on the functional, and whose real carriers often hop as small polarons."}}, "run_times": {"this_property": ["Our DFT code, r²SCAN single point with band energies, 5 runs (24 atoms, 3×3×3 k-mesh): from 14 s (bands at 205 k-points) to 43 s (bands at 320 k-points) on 16 vCPUs (Intel Xeon), summing to 2.2 min.", "Our DFT code, r²SCAN single point with band energies (24 atoms, 3×3×3 k-mesh, bands at 1 k-point): 15 s on 4 vCPUs (Intel Xeon).", "BoltzTraP2, band interpolation and Boltzmann transport (24 atoms, 13 bands, 507 irreducible k-points): 8 s on 4 vCPUs (Intel Xeon).", "Together these used 36 vCPU-minutes."]}}